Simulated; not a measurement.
{"formula": "Y2Ti2Ge2N", "space_group": "I4/mmm", "property": "surface energy and work function", "of": {"face": "(1 0 3)", "terminations": ["TiN, with Ge at 0.38 Å beneath it as cut", "Ge, with Y2Ti at 1.22 Å beneath it as cut"]}, "method": {"name": "r²SCAN on a slab", "program": "dft"}, "notes": ["The cut breaks 14.9 Y–Ge (2.98 to 3.08 Å), 10.0 Y–Ti (3.26 Å), 5.0 Ti–Ge (2.81 Å), 5.0 Ti–Ti (2.92 Å), 2.5 Ti–N (2.06 Å) and 2.5 Y–N (2.52 Å) bonds per nm², for the two new faces together.", "The slab's two sides differ, so its energy and stress are their means, and any pair of numbers is in the order of the terminations.", "The slab is bare and stoichiometric. A learned potential (PET-OMat) chose its cut and starting positions, from which r²SCAN relaxed it, with its middle held.", "The remaining notes are on the crystal's structure and ground state.", "r²SCAN can give a metal moments that are too large, or that the real one lacks, and can choose the wrong order."], "caution": "Some of these results are doubtful; see the notes after them.", "structure": {"cell": {"a": 4.123, "c": 15.04}, "sites": [["Y", "4e", 0, 0, 0.1679], ["Ti", "4c", 0, 0.5, 0], ["Ge", "4e", 0, 0, 0.3726], ["N", "2a", 0, 0, 0]], "relaxed_in": "r²SCAN", "starting_structure": "a calculated one from the Alexandria database", "slab": {"atoms": 28, "thickness_A": 12.7, "surface_cell": {"a": 4.12, "b": 9.95, "gamma": 102.0}}}, "values": {"mean_surface_energy_J_per_m2": null, "work_function_eV": null}, "ground_state": {"method": "r²SCAN", "program": "dft", "energy_above_hull_meV_per_atom": 4, "magnetic_order": "ferromagnetic", "kind_of_order_is_decided_in_this_method": false}, "notes_on_the_results": {"notes": ["Those differ slightly, which adds to the error of any difference between the runs, and can by itself fail a check.", "The slab, or the cell that it's set against, may not have kept the crystal's state of spins and orbitals. So its figures are unreliable, and none is given as a value.", "The remaining notes are on the crystal's structure and ground state.", "The magnetic order is undecided, since the lowest states are too close to rank with confidence."], "on_the_method": {"known_error": "None applies, since it gives no value."}}, "run_times": {"this_property": ["The learned potential PET-OMat, first guess at the structure, which DFT may not use (7 atoms): 7 s on 4 vCPUs (AMD EPYC).", "The learned potential PET-OMat, screening and relaxations of candidate slabs, 3 runs (at most 96 atoms): from 25 s (1 face) to 2.6 min (12 faces) on 16 vCPUs, summing to 3.6 min.", "r²SCAN relaxation in a fixed cell, 10 runs (spin-polarised, cell with vacuum): from 33 s (14 atoms, 81 k-points, 6 steps) to 16 min (42 atoms, 25 k-points, 6 steps) on 16 vCPUs, summing to 53 min.", "r²SCAN single point, 13 runs (spin-polarised): from 36 s (14 atoms, 196 k-points, cell with vacuum) to 23 min (28 atoms, 84 k-points, cell with vacuum) on 16 vCPUs (Intel Xeon), summing to 92 min.", "r²SCAN relaxation in a fixed cell (28 atoms, 36 k-points, spin-polarised, cell with vacuum, 6 steps): 50 min on 16 vCPUs (Intel Xeon).", "Together these used 53 vCPU-hours.", "These runs were for 7 cuts of its faces together."]}}